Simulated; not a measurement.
{"reaction": "[Ni(H₂O)₆]²⁺ + C₅HF₆O₂⁻ ⇌ [Ni(C₅HF₆O₂)(H₂O)₄]⁺ + 2 H₂O", "what": "Binding of C₅HF₆O₂⁻, to give Ni(II) with 1 × hexafluoroacetylacetonate, at a net charge of +1", "ligand": {"name": "hexafluoroacetylacetonate", "as_a_neutral_molecule": "C₅H₂F₆O₂", "SMILES_without_its_movable_protons,_and_with_its_donors_numbered": "FC(F)(F)C(=[O:1])[CH-:3]C(C(F)(F)F)=[O:2]"}, "about": "An equilibrium in water at 25 °C and infinite dilution, of the sort that decides what wet etches, cleans and polishes dissolve and keep in solution. A complex here has one central atom, and is given in its lowest form found, with whatever number of bound waters that has. Ions and ligands are crossed to fill series, so many of these species would really precipitate, polymerise or react further, or form too slowly to be seen, and none of that is considered.", "series": ["Binding of C₅HF₆O₂⁻, to give M(II) with 1 × hexafluoroacetylacetonate, at a net charge of +1", "Binding of L, with a charge of −1, to give Ni(II) with 1 × L, at a net charge of +1", "Binding of C₅HF₆O₂⁻, to give Ni(II) with n × hexafluoroacetylacetonate, at a net charge of +2 − n"], "method": {"solvent": "There are two models of the water, both inside a continuum. The fuller one gives each solute 12 explicit outer waters, beyond any that are bound to its centre. The other has no outer waters. The continuum has no hydrogen bonds, and hydrates small or highly charged ions too weakly, so without outer waters a reaction that neutralises charge is often too favourable by many powers of ten.", "structures": "The learned potential OrbMol-v2, with a cheap continuum and corrections from DFT, searched the number of bound waters, the donors, the protons' places, the shape and the conformation. The lowest forms were then relaxed in B3LYP-D4 by PySCF, in C-PCM water with SMD's radii, with def2-SVP on H to F, def2-TZVP on heavier atoms (less the main groups' f functions), and diffuse functions on N, chalcogens and halogens. They were ranked by their free energy in ωB97M-V, the main method, less 8 kJ/mol for each bound water, which is our estimate of its gain from outer waters. The lowest was given outer waters, as were any close second and any likely form with one or two more bound waters, which may last only among outer ones. The lowest of those was then taken, by that method and the potential's vibrations, or by DFT's own where those were in doubt. It's used in every method. The model with no outer waters uses the form from which that cluster was begun, which needn't be its own lowest. Except under its clusters, a species is described below as it is with no outer waters.", "outer_waters": "The learned potential searched about 250 arrangements of the outer waters on that form, and B3LYP-D4 relaxed the whole of the likeliest cluster in which the solute keeps its protons and ligands. Its vibrations are from one-sided differences of DFT's forces, less the potential's estimate of their anharmonic error. A solute X has the chemical potential of X(H₂O)₁₂, less that of (H₂O)₁₂ at a twelfth of the liquid's concentration. One minimum so stands for the liquid's many arrangements. Bound waters may come off as it relaxes, which leaves more than 12 outer ones, and those further ones are subtracted at water's own chemical potential. The solute's conformation isn't searched again among the waters, so it may keep an inner hydrogen bond that they would really open. A free ligand, or an ion with only water's ligands, usually has the mean of two or three independent searches. Any CCSD(T) value with outer waters is ωB97M-V's, plus what CCSD(T) changes in the reaction without them, in which each proton is for this counted as H₃O⁺ less H₂O. There is none if a species has another form among the waters.", "free_energies": "All methods share the terms for nuclear motion: a rigid rotor with B3LYP-D4's unscaled harmonic vibrations, from differences of its forces, with Grimme's free-rotor entropy for modes under about 100 cm⁻¹. Small imaginary wavenumbers, which waters' nearly free turns often give, count as real. The terms include the spin's multiplicity and the symmetry number, which for a complex and its clusters is that of its donors on the nearest ideal polyhedron, halved if it's chiral and its ligand isn't. A linear complex has the whole molecule's, if that is larger. Other forms, conformers and orbital degeneracy aren't counted. Solutes are at 1 mol/L, and water is the pure liquid.", "energies": "Final energies are single points by PySCF, in the def2-TZVPD basis with density fitting, in SMD's continuum of water at 25 °C, with SMD18's radii for Br and I and at least 2 Å for each metal. Elements past Kr have def2's scalar-relativistic core potentials, and there is no other relativity, no spin–orbit coupling and no counterpoise correction. The second continuum is C-PCM, with 1.2 times the van der Waals radii (1.32 Å for H, and at least 2.4 Å for metals) and no surface tensions. The values in a vacuum are on the same structures. There most ions with two or more negative charges don't bind their last electrons, which only the basis holds in. Open shells are unrestricted. Several fillings of the centre's open shell were tried where its levels lie close. ", "water": "With outer waters, a water molecule's chemical potential is the step from (H₂O)₁₂ to (H₂O)₁₃, by the means of about 16 searches of each. Without them, it's that of one molecule in the continuum, at 55.34 mol/L.", "properties": "Charges, spins and Wiberg's bond orders are of ωB97M-V's orbitals in SMD, in intrinsic atomic orbitals that are built on the free atoms' Hartree–Fock orbitals. The frontier levels are that calculation's too, where the lowest empty one is often a diffuse state, and the dipole is about the centre of mass.", "tests": "Of 464 species that were searched again with twice the starts, 13 came out over 14 kJ/mol lower with outer waters, which is 2.5 powers of ten in a constant, and 13 as much higher. The largest fall was 25 kJ/mol. Of 925 searches of outer waters on ions that had several, 1 ended over 25 kJ/mol above their middle one, or the lower of two. Such a stray is left out, but wouldn't be noticed in a complex with a ligand, which nearly always has only one. In 189 reactions with no outer waters, ωB97M-V/def2-QZVPPD was 2.9 kJ/mol from the main method on average (4.2% of their free energies' mean size). In 189 reactions with no outer waters, ωB97M-V by Psi4 was 0.9 kJ/mol from the main method on average (1.3% of their free energies' mean size).", "runs": "The runs below include those on rival forms, whose warnings needn't apply to the forms that are used."}, "results": [{"model": "with 12 outer waters", "equation": "[Ni(H₂O)₆]²⁺ + C₅HF₆O₂⁻ ⇌ [Ni(C₅HF₆O₂)(H₂O)₄]⁺ + 2 H₂O", "known_error": "Against 553 binding constants that were measured, or follow from measured constants, ωB97M-V's values with 12 outer waters were 2.5 powers of ten off on average (50% of their mean size), with a mean error of +1.8. The other methods' average misses were: PBE0-D3(BJ) 3.3, r²SCAN-D4 2.9, CCSD(T) 2.5 (on 131). Between like-charged cases that differ only in the ion or the ligand, the 2741 changes were off by 67% of their measured mean size, and 92% of the 1754 of a power of ten or more had the right sign. Within one oxidation state, the 2708 changes were off by 67% of their measured mean size, and 92% of the 1736 of a power of ten or more had the right sign. The check of ωB97M-V, whose marks were 2 powers of ten, 50% and 85%, was missed. For the 172 with a ligand that we class, like this one, as binding by two donors, the mean error was +2.3, with a standard deviation of 1.8. For the 137 with this case's charges, the mean error was +1.3, with a standard deviation of 2.0. For the 43 with this ion, the mean error was +3.4, with a standard deviation of 2.5. Too few have this ligand to give an error for those.", "scatter": "Independent searches of one solute's outer waters scatter by about 6 kJ/mol, which here is a standard deviation of about 1.3 in the value.", "log₁₀ K of binding": {"ωB97M-V": 7.3, "PBE0-D3(BJ)": 8.6, "r²SCAN-D4": 9.2}, "agreement": "The 3 methods agree in sign, and span 1.9, or 26% of ωB97M-V's value. They share the structures and the model of the water, whose errors aren't in that spread."}, {"model": "with no outer waters", "equation": "[Ni(H₂O)₆]²⁺ + C₅HF₆O₂⁻ ⇌ [Ni(C₅HF₆O₂)(H₂O)₄]⁺ + 2 H₂O", "known_error": "Against 553 binding constants that were measured, or follow from measured constants, ωB97M-V's values with no outer waters were 9.3 powers of ten off on average (185% of their mean size), with a mean error of +9.3. The other methods' average misses were: PBE0-D3(BJ) 10.0, r²SCAN-D4 10.1, LC-ωPBE-D3(BJ) 10.4, CCSD(T) 9.1 (on 188). Between like-charged cases that differ only in the ion or the ligand, the 2741 changes were off by 121% of their measured mean size, and 93% of the 1754 of a power of ten or more had the right sign. Within one oxidation state, the 2708 changes were off by 120% of their measured mean size, and 93% of the 1736 of a power of ten or more had the right sign. The check of ωB97M-V, whose marks were 2 powers of ten, 50% and 85%, was missed. For the 172 with a ligand that we class, like this one, as binding by two donors, the mean error was +9.8, with a standard deviation of 4.6. For the 137 with this case's charges, the mean error was +7.7, with a standard deviation of 4.2. For the 43 with this ion, the mean error was +9.3, with a standard deviation of 5.4. Too few have this ligand to give an error for those.", "log₁₀ K of binding": {"ωB97M-V": 8.4, "PBE0-D3(BJ)": 8.3, "r²SCAN-D4": 8.9, "LC-ωPBE-D3(BJ)": 8.8}, "agreement": "The 4 methods agree in sign, and span 0.6, or 7% of ωB97M-V's value. They share the structures and the model of the water, whose errors aren't in that spread.", "in_another_continuum": {"ωB97M-V in C-PCM": 11.3}}], "free_energy's_parts_kJ_per_mol": {"ωB97M-V energy in a vacuum": -770.9, "ωB97M-V SMD solvation": 736.5, "B3LYP-D4 nuclear motion, with spin and symmetry": -13.2, "total with no outer waters": -47.7, "ωB97M-V change to the model with outer waters": 5.7, "total with 12 outer waters": -41.9}, "species": [{"species": "[Ni(H₂O)₆]²⁺", "spin": "triplet", "spins_tried": ["triplet"], "ωB97M-V_⟨S²⟩": 2.003, "coordination_number": 6, "shape": "octahedral", "bonds_to_the_centre": [{"donor": "H₂O", "B3LYP-D4_lengths_Å": [2.083, 2.084, 2.085, 2.086, 2.086, 2.088], "ωB97M-V_bond_orders": [0.17, 0.17, 0.17, 0.17, 0.17, 0.16]}], "ωB97M-V_charges_e": {"Ni": 1.42, "H₂O, on average": 0.1}, "ωB97M-V_spin_on_the_centre": 1.78, "most_positive_proton": {"on": "O", "ωB97M-V_charge_e": 0.436, "B3LYP-D4_bond_length_Å": 0.972}, "ωB97M-V_levels_eV": {"highest filled": -11.33, "lowest empty": 0.349}, "ωB97M-V_dipole_D": 3.65, "ωB97M-V_SMD_solvation_energy_kJ_per_mol": -916.6, "B3LYP-D4_zero_point_energy_kJ_per_mol": 390.5, "B3LYP-D4_symmetric_stretch_of_the_bonds_to_the_centre_cm⁻¹": 361, "symmetry_number": 24, "searched": {"relaxations by the learned potential": 264, "constitutions ranked by DFT": 7, "forms that DFT began to relax": 5}, "its_clusters_with_outer_waters": [{"hydrogen_bonds_given_to_the_outer_waters": 12, "hydrogen_bonds_taken_from_them": 6, "ωB97M-V_charge_on_them_e": 0.51, "B3LYP-D4_bonds_to_the_centre_Å": {"H₂O": [2.1, 2.103, 2.104, 2.112, 2.113, 2.114]}, "ωB97M-V_chemical_potential_less_that_with_no_outer_waters_kJ_per_mol": -19.2}, {"hydrogen_bonds_given_to_the_outer_waters": 12, "hydrogen_bonds_taken_from_them": 5, "ωB97M-V_charge_on_them_e": 0.55, "B3LYP-D4_bonds_to_the_centre_Å": {"H₂O": [2.098, 2.099, 2.101, 2.102, 2.119, 2.124]}, "ωB97M-V_chemical_potential_less_that_with_no_outer_waters_kJ_per_mol": -19.9}, {"hydrogen_bonds_given_to_the_outer_waters": 12, "hydrogen_bonds_taken_from_them": 5, "ωB97M-V_charge_on_them_e": 0.56, "B3LYP-D4_bonds_to_the_centre_Å": {"H₂O": [2.079, 2.094, 2.108, 2.108, 2.121, 2.14]}, "ωB97M-V_chemical_potential_less_that_with_no_outer_waters_kJ_per_mol": -19.3}]}, {"species": "C₅HF₆O₂⁻", "spin": "singlet", "ωB97M-V_most_negative_donor's_charge_e": -0.64, "ωB97M-V_levels_eV": {"highest filled": -8.718, "lowest empty": 0.54}, "ωB97M-V_dipole_D": 7.58, "ωB97M-V_SMD_solvation_energy_kJ_per_mol": -195.6, "B3LYP-D4_zero_point_energy_kJ_per_mol": 166.1, "symmetry_number": 1, "searched": {"relaxations by the learned potential": 176, "constitutions ranked by DFT": 1, "forms that DFT began to relax": 5}, "its_clusters_with_outer_waters": [{"hydrogen_bonds_given_to_the_outer_waters": 0, "hydrogen_bonds_taken_from_them": 4, "ωB97M-V_charge_on_them_e": -0.23, "ωB97M-V_chemical_potential_less_that_with_no_outer_waters_kJ_per_mol": 13.3}, {"hydrogen_bonds_given_to_the_outer_waters": 0, "hydrogen_bonds_taken_from_them": 4, "ωB97M-V_charge_on_them_e": -0.21, "ωB97M-V_chemical_potential_less_that_with_no_outer_waters_kJ_per_mol": 20.0}, {"hydrogen_bonds_given_to_the_outer_waters": 0, "hydrogen_bonds_taken_from_them": 4, "ωB97M-V_charge_on_them_e": -0.23, "ωB97M-V_chemical_potential_less_that_with_no_outer_waters_kJ_per_mol": 8.4}]}, {"species": "[Ni(C₅HF₆O₂)(H₂O)₄]⁺", "spin": "triplet", "spins_tried": ["triplet"], "ωB97M-V_⟨S²⟩": 2.003, "coordination_number": 6, "shape": "octahedral", "opposite_each_other": ["H₂O and H₂O", "H₂O and carbonyl O of C₅HF₆O₂", "H₂O and carbonyl O of C₅HF₆O₂"], "bonds_to_the_centre": [{"donor": "carbonyl O of C₅HF₆O₂", "B3LYP-D4_lengths_Å": [2.03, 2.033], "ωB97M-V_bond_orders": [0.19, 0.19]}, {"donor": "H₂O", "B3LYP-D4_lengths_Å": [2.088, 2.092, 2.098, 2.098], "ωB97M-V_bond_orders": [0.16, 0.16, 0.16, 0.16]}], "ωB97M-V_charges_e": {"Ni": 1.4, "C₅HF₆O₂": -0.77, "H₂O, on average": 0.09}, "ωB97M-V_spin_on_the_centre": 1.77, "most_positive_proton": {"on": "O", "ωB97M-V_charge_e": 0.436, "B3LYP-D4_bond_length_Å": 0.971}, "ωB97M-V_levels_eV": {"highest filled": -9.504, "lowest empty": -0.324}, "ωB97M-V_dipole_D": 15.03, "ωB97M-V_SMD_solvation_energy_kJ_per_mol": -314.1, "B3LYP-D4_zero_point_energy_kJ_per_mol": 431.7, "symmetry_number": 2, "searched": {"relaxations by the learned potential": 220, "constitutions ranked by DFT": 12, "forms that DFT began to relax": 9}, "B3LYP-D4_harmonic_wavenumbers_cm⁻¹": "69i 44i 24i 13 35 45 66 85 88 101 103 117 124 127 139 147 156 178 192 203 249 250 280 285 315 324 340 346 352 390 449 454 459 480 482 496 511 526 579 582 588 591 603 607 675 741 746 777 818 824 965 1094 1097 1101 1146 1173 1174 1254 1355 1509 1578 1578 1582 1583 1586 1687 3264 3746 3747 3747 3749 3818 3821 3822 3822", "B3LYP-D4_atoms_Å": "Ni 0.000 0.000 0.000; F 2.249 1.916 4.467; C 2.167 0.866 3.639; F 1.774 -0.197 4.365; F 3.410 0.605 3.188; C 1.207 1.088 2.446; O 1.118 0.086 1.696; C 0.571 2.332 2.326; C -0.299 2.629 1.269; C -0.959 4.027 1.231; F -0.731 4.617 0.044; F -0.521 4.857 2.187; F -2.295 3.913 1.372; O -0.646 1.899 0.307; H 0.762 3.093 3.077; O 0.705 -1.937 -0.334; O -1.660 -0.740 1.048; O -1.117 -0.166 -1.761; O 1.630 0.736 -1.097; H -0.965 0.557 -2.391; H -2.083 -0.060 1.597; H 1.801 0.267 -1.930; H 0.025 -2.572 -0.612; H 1.523 1.669 -1.345; H -1.440 -1.460 1.662; H 1.126 -2.335 0.446; H -2.076 -0.171 -1.606", "its_clusters_with_outer_waters": [{"hydrogen_bonds_given_to_the_outer_waters": 8, "hydrogen_bonds_taken_from_them": 5, "ωB97M-V_charge_on_them_e": 0.35, "B3LYP-D4_bonds_to_the_centre_Å": {"carbonyl O of C₅HF₆O₂": [2.06, 2.077], "H₂O": [2.067, 2.088, 2.088, 2.115]}, "ωB97M-V_chemical_potential_less_that_with_no_outer_waters_kJ_per_mol": -17.9}], "the_first_cluster's_B3LYP-D4_atoms_Å": "Ni 0.000 0.000 0.000; F 2.760 -0.777 3.827; C 2.940 0.406 3.210; F 4.049 0.300 2.453; F 3.181 1.323 4.157; C 1.718 0.738 2.321; O 1.497 -0.124 1.434; C 1.015 1.919 2.589; C -0.124 2.305 1.870; C -0.849 3.599 2.316; F -1.239 4.317 1.251; F -0.090 4.392 3.087; F -1.956 3.289 3.021; O -0.678 1.720 0.909; H 1.357 2.555 3.400; O 0.648 -1.749 -0.998; O -1.258 -1.213 1.142; O -1.496 0.267 -1.402; O 1.336 1.100 -1.167; H -1.676 1.222 -1.607; H -1.899 -0.750 1.742; H 1.458 0.686 -2.048; H -0.135 -2.362 -1.057; H 1.067 2.044 -1.328; H -0.761 -1.862 1.705; H 1.318 -2.222 -0.449; H -2.371 -0.111 -1.134; O -3.042 0.079 2.714; H -3.806 -0.471 2.943; H -3.374 0.721 2.040; O 2.351 -2.688 0.903; H 3.264 -3.011 0.870; H 2.391 -1.754 1.193; O -3.187 -2.337 -3.032; H -2.531 -1.824 -3.561; H -3.667 -2.900 -3.658; O 1.463 -0.676 -3.371; H 2.296 -1.005 -3.740; H 1.269 -1.246 -2.589; O -1.621 -3.181 -0.871; H -2.208 -2.955 -1.627; H -1.847 -2.544 -0.163; O -3.988 -0.702 -0.946; H -4.046 -1.287 -0.174; H -3.898 -1.307 -1.718; O -1.937 1.981 -4.822; H -1.716 1.034 -4.637; H -2.782 1.958 -5.297; O -3.581 1.794 0.623; H -2.616 1.887 0.512; H -3.840 1.134 -0.045; O -1.959 2.789 -2.236; H -2.048 2.593 -3.206; H -2.792 3.199 -1.957; O 0.149 -3.054 2.559; H -0.266 -3.929 2.507; H 0.971 -3.125 2.027; O 0.524 3.644 -1.511; H 0.942 4.102 -2.255; H -0.403 3.464 -1.802; O -1.283 -0.565 -3.981; H -0.327 -0.747 -4.092; H -1.332 -0.276 -3.035"}], "run_times": ["a search by a learned potential (OrbMol-v2, with a cheap continuum), with single points by B3LYP-D4 in C-PCM water in PySCF, 3 runs (3 to 19 atoms): 18 to 115 s each on 8 vCPUs (AMD EPYC, Intel Xeon).", "relaxation of the likeliest forms by B3LYP-D4 in C-PCM water, in PySCF, 2 runs (14 to 19 atoms): 308 to 481 s each on 8 vCPUs (AMD EPYC).", "a search by a learned potential (OrbMol-v2, with a cheap continuum), with single points and forces by B3LYP-D4 in C-PCM water in PySCF (19 atoms): 189 s on 8 vCPUs (AMD EPYC).", "relaxation of the likeliest forms by B3LYP-D4 in C-PCM water, in PySCF (3 atoms): 17 s on 4 vCPUs (AMD EPYC).", "vibrations by B3LYP-D4 in C-PCM water, in PySCF (3 atoms): 5 s on 4 vCPUs (AMD EPYC).", "def2-TZVPD single points in PySCF, in four functionals in SMD water, and in ωB97M-V also in C-PCM and a vacuum, 7 runs (3 to 19 atoms): 11 to 470 s each on 4 vCPUs (AMD EPYC).", "vibrations by B3LYP-D4 in C-PCM water, in PySCF, 2 runs (14 to 19 atoms): 216 to 258 s each on 16 vCPUs (AMD EPYC, Intel Xeon).", "a search of outer waters by a learned potential (OrbMol-v2, with a cheap continuum), 8 runs (50 to 63 atoms): 500 to 1,473 s each on 32 vCPUs (AMD EPYC, Intel Xeon).", "relaxation with outer waters by B3LYP-D4 in C-PCM water, in PySCF, 7 runs (50 to 55 atoms): 886 to 1,689 s each on 16 vCPUs (AMD EPYC, Intel Xeon).", "vibrations with outer waters by B3LYP-D4 in C-PCM water, in PySCF, 21 runs (50 to 63 atoms): 1,509 to 4,045 s each on 32 vCPUs (AMD EPYC, Intel Xeon).", "def2-TZVPD single points in PySCF, in three functionals in SMD water, 3 runs (55 atoms): 1,381 to 1,486 s each on 16 vCPUs (AMD EPYC, Intel Xeon).", "def2-TZVPD single points in PySCF, in three functionals in SMD water, 3 runs (50 atoms): 934 to 1,006 s each on 32 vCPUs (AMD EPYC, Intel Xeon).", "a search by a learned potential (OrbMol-v2, with a cheap continuum), with single points and forces by B3LYP-D4 in C-PCM water in PySCF (30 atoms): 967 s on 16 vCPUs (AMD EPYC).", "relaxation of the likeliest forms by B3LYP-D4 in C-PCM water, in PySCF (30 atoms): 2,862 s on 16 vCPUs (Intel Xeon).", "def2-TZVPD single points in PySCF, in four functionals in SMD water, and in ωB97M-V also in C-PCM and a vacuum, 4 runs (27 to 30 atoms): 1,466 to 1,848 s each on 8 vCPUs (AMD EPYC).", "vibrations by B3LYP-D4 in C-PCM water, in PySCF (27 atoms): 1,044 s on 32 vCPUs (AMD EPYC).", "relaxation with outer waters by B3LYP-D4 in C-PCM water, in PySCF (63 atoms): 2,844 s on 32 vCPUs (AMD EPYC).", "def2-TZVPD single points in PySCF, in three functionals in SMD water (63 atoms): 1,956 s on 60 vCPUs (Intel Xeon)."]}